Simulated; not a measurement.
{"formula": "Ra4Cu2Sc2O9", "space_group": "Fmmm", "property": "orbital make-up of the electronic states", "method": {"name": "r²SCAN+U (U = 3 eV on Cu), with Löwdin's projections of the states", "program": "our DFT code", "known_error": "In our tests on eleven compounds of Cr to Ni, VASP's U, which acts on other orbitals than our DFT code's, gave the d states 1 to 9 points more of the valence edge, in one made the lowest empty state another band's, and moved the d states' centre up by up to 0.4 eV and the anion's p down by up to 0.6 in the five where those were compared, while another choice of orbitals often changes a share by 10 to 60% of itself."}, "notes": ["Our DFT code projects the states on free atoms' orbitals, made orthogonal by Löwdin's method, and our own script averages over energy, so counts and shares are approximate.", "A shell's centre is the mean energy of the middle 80% of its filled states, over all its element's atoms, and its marks are the means around their 10% and 90% points. Its count includes its share of the bonds, so a formally empty shell has one too.", "What a shell has below the lowest energy that is counted, as in the 2s bands of N, O and F, is left out, so its count can be short.", "Energies are from the valence-band top, and states are counted down to −12 eV. A shell may have gaps between its marks, so its centre is a mean and needn't be a level. Weight in a distant band can pull a mark far out, and the centre too.", "The U lowers the filled states of the shell that it acts on and raises the empty ones, so these figures depend on its size.", "The shares of the highest filled and the lowest empty state are means over any states that are degenerate with them. Those within 0.3 eV can differ, since a flatter band nearby can outweigh that state.", "The rest of the states lies in shells that aren't named, such as most elements' outer s, or in no orbital, as between the atoms. Most metals' empty p shells aren't projected on, so their neighbours' counts and shares take in part of that weight.", "The empty d shell of Ra is projected on for the shares, and not for the counts.", "The d shells of Ra and Sc are wide enough to take in part of the neighbours' states, so their weight in the filled states can be too high.", "The values leave out spin–orbit coupling.", "The remaining notes are on the crystal's structure and ground state.", "Nearly all the compounds of Ra from which the hull is built are copies of like elements' compounds, so a missing competing phase is likelier than usual.", "In our tests on ten oxides and oxychlorides of divalent Cu, the gap in r²SCAN with a U missed measured ones by 0.4 eV on average, and was from 1.0 too narrow to 0.4 too wide.", "r²SCAN+U can choose the wrong magnetic order, or give one to a crystal that really has none."], "caution": "The crystal's structure or ground state is in some doubt; see the notes after the results.", "values": {"filled_shells": {"Cu 3d": {"electrons_per_atom": 9.3, "centre_eV": -3.7, "lower_mark_eV": -5.0, "upper_mark_eV": -1.3}, "Sc 3d": {"electrons_per_atom": 1.3, "centre_eV": -2.11, "lower_mark_eV": -5.0, "upper_mark_eV": -1.1}, "O 2p": {"electrons_per_atom": 5.2, "centre_eV": -1.69, "lower_mark_eV": -4.1, "upper_mark_eV": -0.4}}, "shares_within_0.3_eV_of_the_valence_band_top_percent": {"O 2p": 86, "Cu 3d": 8, "Ra 6d": 1, "Sc 3d": 1, "the rest": 4}, "shares_within_0.3_eV_of_the_conduction_band_bottom_percent": {"O 2p": 44, "Cu 3d": 42, "Ra 6d": 4, "Sc 3d": 1, "the rest": 8}, "shares_of_the_highest_filled_state_percent": {"O 2p": 91, "Cu 3d": 5, "Ra 6d": 1, "the rest": 3}, "shares_of_the_lowest_empty_state_percent": {"O 2p": 43, "Cu 3d": 40, "Ra 6d": 5, "Sc 3d": 2, "the rest": 10}}, "structure": {"cell": {"a": 8.401, "b": 8.477, "c": 15.976}, "sites": [["Ra", "16n", 0.247, 0, 0.1302], ["Cu", "8h", 0, 0.2237, 0], ["Sc", "8c", 0, 0.25, 0.25], ["O", "4a", 0, 0, 0], ["O", "8f", 0.25, 0.25, 0.25], ["O", "8i", 0, 0, 0.2449], ["O", "16m", 0, 0.2327, 0.3882]], "relaxed_in": "r²SCAN+U (U = 3 eV on Cu)", "starting_structure": "a guess, made by putting other elements into another crystal's structure, with its cell estimated from like compounds, by learned potentials and a fit to DFT's volumes"}, "ground_state": {"method": "r²SCAN+U", "program": "our DFT code", "energy_above_hull_meV_per_atom": 0, "magnetic_order": "antiferromagnetic"}, "notes_on_the_results": {"notes": ["The remaining notes are on the crystal's structure and ground state.", "The electrons with a U may settle in several states, and this is the lowest that a search found in this cell."]}, "run_times": {"this_property": ["Our DFT code, r²SCAN+U single point with density of states, 2 runs (34 atoms, 60 k-points, 350-point k-mesh for the density of states, spin-polarised): 8.0 to 11 min each on 16 vCPUs (Intel Xeon).", "Of these, the runs added for the analysis of the shells (methods run: r²SCAN+U) used 2.1 vCPU-hours.", "Of these, the runs added for the analysis of the band edges (methods run: r²SCAN+U) used 2.9 vCPU-hours.", "A calculation may also rest on runs that weren't added for it."]}}